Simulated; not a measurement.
{"formula": "RbBeInF6", "space_group": "P2_1/m", "property": "electric field gradients and quadrupole couplings", "method": {"name": "r²SCAN", "program": "dft", "known_error": "In our tests on 74 crystals, 83 quadrupole couplings of various elements lay typically 10% from the measured ones, and within 25% four times in five, though small ones can be far off."}, "notes": ["The gradients are for atoms at rest. Vzz is the tensor's principal value of largest size. A coupling is the size of eQVzz/h, for the isotope's tabulated quadrupole moment Q (Stone, IAEA, INDC(NDS)-0833, 2021). A site's number counts its element's sites in the structure's order.", "Spin–orbit coupling is left out, which can move the gradients at and beside In. In our tests it moved some heavy elements' by next to nothing, and Bi's in Bi₂Se₃ by over half.", "The remaining notes are on the crystal's structure and ground state.", "The gap of a halide in r²SCAN is typically 25 to 35% too narrow, by our tests."], "structure": {"cell": {"a": 6.433, "b": 5.632, "c": 6.956, "beta": 114.25}, "sites": [["Rb", "2e", 0.0793, 0.25, 0.2137], ["Be", "2e", 0.7652, 0.25, 0.5345], ["In", "2e", 0.3955, 0.25, 0.8251], ["F", "2e", 0.5664, 0.25, 0.6016], ["F", "2e", 0.9945, 0.25, 0.7335], ["F", "4f", 0.241, 0.5277, 0.6021], ["F", "4f", 0.3279, 0.0006, 0.032]], "relaxed_in": "r²SCAN", "starting_structure": "a guess, made by putting other elements into another crystal's structure, and relaxing or resizing it with learned potentials"}, "values": {"sites": {"Rb": {"Vzz_1e21_V_per_m2": 1.78, "asymmetry": 0.5, "isotope": "87Rb", "quadrupole_coupling_size_MHz": 5.74, "highest_NQR_line_MHz": 2.98}, "Be": {"Vzz_1e21_V_per_m2": 0.133, "asymmetry": 0.72, "isotope": "9Be", "quadrupole_coupling_size_MHz": 0.17, "highest_NQR_line_MHz": 0.092}, "In": {"Vzz_1e21_V_per_m2": -4.76, "asymmetry": 0.37, "Vzz_axis": "along b", "isotope": "115In", "quadrupole_coupling_size_MHz": 88.9, "highest_NQR_line_MHz": 14.7}, "F1": {"Vzz_1e21_V_per_m2": 10.1, "asymmetry": 0.15}, "F2": {"Vzz_1e21_V_per_m2": 7.84, "asymmetry": 0.22}, "F3": {"Vzz_1e21_V_per_m2": 11.1, "asymmetry": 0.11}, "F4": {"Vzz_1e21_V_per_m2": 7.27, "asymmetry": 0.64}}}, "ground_state": {"method": "r²SCAN", "program": "dft", "energy_above_hull_meV_per_atom": 2, "magnetic_order": "none"}, "notes_on_the_results": {"notes": ["By Löwdin's projections, In's p orbital along the axis of Vzz holds 0.34 electrons, and the two across it 0.33 each on average. These counts move charge from anions to cations, so they compare only between sites with like neighbours, and to about 0.03 electron. In our tests an imbalance of under 0.2 electron followed the gradient poorly."]}, "run_times": {"this_property": ["r²SCAN single point with electric field gradients (18 atoms, 180 k-points): 4 s on 16 vCPUs (AMD EPYC).", "r²SCAN single point (18 atoms, 180 k-points): 5 s on 16 vCPUs (AMD EPYC).", "Together these used 2.4 vCPU-minutes."]}}